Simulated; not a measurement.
{"formula": "SrSnO3", "space_group": "I4/mcm", "property": "point defect", "of": {"defect": "Sn on Sr's site"}, "method": {"name": "HSE06 supercell at one k-point, with the atoms held where r²SCAN left them after a search in PBEsol, and corrected for its size", "program": "VASP 6.6.1, with our DFT code for the band gap and the permittivities, and pydefect 0.10.1 for the correction", "known_error": "This sort of defect wasn't checked systematically, but donors' levels deeper than 0.1 eV were 0.3 eV from measured ones on average, and anion vacancies' 0.5 eV."}, "notes": ["Charges from +2 to 0 were calculated, in a supercell of 60 atoms whose images lie 9.9 Å apart. There, at one mean-value k-point, away from Γ, VASP relaxed nine defect structures with PBEsol, and then, with r²SCAN, the best at each charge that the defect held. A relaxation stops, often at its first step in the second functional, once it is predicted to gain under 4 meV more in the first or 8 meV in the second, and that gain is counted. One that runs out of steps may have up to 50 meV left. The size correction (after Kumagai and Oba) uses a static permittivity of 15.2 to 18.8 by axis.", "VASP then ran HSE06 on three of the defect's structures and on the perfect cell, with the atoms held. Those are the states that were stable in r²SCAN or might become so, and the hybrid hasn't tested any other charge. The valence-band top is the perfect cell's highest level, moved by r²SCAN's step from its k-point to the true top, and the gap of 3.5 eV is HSE06's by our DFT code. These values leave out spin–orbit coupling, which hardly changes the ground state's gap.", "The remaining notes are on the crystal's structure and ground state.", "A real form can lie above another if it is made at high pressure or temperature. DFT can also misrank two forms, as r²SCAN puts rutile above anatase, and hcp Co above bcc.", "The gap in r²SCAN is typically 20 to 30% too narrow, by our tests."], "caution": "Some of these results are doubtful; see the notes after them.", "values": {"host_band_gap_eV": 3.48, "stable_charges": [2, 0], "further_charges_may_be_stable": true, "transition_levels": [{"charges": "+2/0", "above_valence_band_eV": 2.17, "below_conduction_band_eV": 1.31}]}, "structure": {"cell": {"a": 5.675, "c": 8.225}, "sites": [["Sr", "4b", 0, 0.5, 0.25], ["Sn", "4c", 0, 0, 0], ["O", "4a", 0, 0, 0.25], ["O", "8h", 0.1979, 0.6979, 0]], "relaxed_in": "r²SCAN", "starting_structure": "a calculated one from the Materials Project"}, "ground_state": {"method": "r²SCAN", "program": "our DFT code", "energy_above_hull_meV_per_atom": 7, "magnetic_order": "none"}, "notes_on_the_results": {"notes": ["As the Fermi level rises through the gap, the defect's charge goes from +2 to 0. (+2/0) lies 2.17 eV above the valence-band top and 1.31 eV below the conduction-band bottom. It takes more than one electron at once (negative U), and there the charge +1 lies 0.23 eV higher. No negative state was found to be stable in the gap.", "Counting from the valence-band top, the study from r²SCAN's energies, in the same gap, has (+2/0) at 2.22 eV.", "At a charge of +2, it has 5 O at 2.11 to 2.17 Å, where Sr had 8 O at 2.60 to 2.84 Å (of which 3 O are now 2.87 to 3.34 Å away), and lies 0.3 Å off the site. At a charge of 0, it has 5 O at 2.43 to 2.78 Å, where Sr had 8 O at 2.60 to 2.84 Å (of which 3 O are now 2.97 to 3.22 Å away).", "No run was made at a negative charge, since the search stops where PBEsol shows no level of the defect's own for more electrons, so such a state isn't ruled out.", "Places off the site weren't searched at a charge of +2, and so small an ion may lie lower at one. Only the nearest neighbours are listed, so longer bonds may be left out.", "HSE06 often makes so wide a gap too narrow, by a few tenths of an eV or, in the widest, by over 2 eV, so levels may lie further from one edge or both than is given, and one just inside the true gap may be missed.", "The remaining notes are on the crystal's structure and ground state.", "The crystal lies 7 meV per atom above another structure of this formula, a measured one (COD 9014162) in space group Pnma."]}, "run_times": {"this_property": ["Our DFT code, HSE06 single point with band energies (10 atoms, 75 k-points, bands at 3 k-points): 27 s on 16 vCPUs (AMD EPYC).", "Our DFT code, r²SCAN single point with band energies (10 atoms, 5×5×5 k-mesh, bands at 4 k-points): 6 s on 4 vCPUs (AMD EPYC).", "Our DFT code, r²SCAN DFPT Γ-point phonons, permittivity and Born charges with their ground state (10 atoms, 5×5×5 k-mesh, further k-points of its own for the field's response): 19 s on 16 vCPUs (AMD EPYC).", "pydefect, finite-size charge corrections, 8 runs: 2 to 3 s each on 4 vCPUs, summing to 22 s.", "Its runs, timed or not, include those on the perfect crystal, and the semilocal search for the defect's structures."]}}